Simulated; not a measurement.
{"material": "amorphous SiO₂/largely crystalline HfO₂ with an oxide layer of 75% Ba and 25% Lu", "family": "dipole layers between amorphous silica and largely crystalline hafnia", "design": {"dopant": "Ba", "codopant": "Lu", "share": 25}, "added_cations_1e14_per_cm2": {"Ba": 5.44, "Lu": 1.81}, "method": "Learned potentials made this structure. NEP89 quenched the two films, and PET-MAD relaxed them, and then, with every mass set to 25 u, melted the middle of the stack at 5000 K, held it at 3200 K for 4.5 ps, cooled it to 1400 K in 9 ps and then to 100 K, and relaxed it. r²SCAN at 500 eV (PAW, Γ point, dipole correction) then relaxed it for up to 12 steps, towards 0.12 eV/Å. Atoms tagged 0 stayed where the potentials put them, and those tagged 2 moved as one body. The undoped stacks' and crystalline oxides' values were calculated beforehand in the DFT code, with the same PAW files. A threshold shift is the vacuum step of a blank, which is the same stack with a layer of HfO₂, less this stack's.", "check_against_measurements": "This method missed its check: for six elements, differences between mean shifts were 0.32 V off, where 0.25 was allowed and predicting no change gives 0.44. That supports a large change's direction, and not its size. The other quantities are unchecked. No measured shift was compared for Ba. No measured shift was compared for Lu.", "limits": "There is no silicon channel, gate metal or fixed charge, and the layer was put at the interface by hand. The potentials have no explicit long-range electrostatics. PET-MAD's energies favour large dipoles more than r²SCAN's do, so it probably exaggerates differences between layers. The slab's free faces can set its gap. The melt's height is fixed by an assumed volume for each oxide, which the added thickness mostly repeats.", "note": "This is one small glass. Its step scatters from glass to glass by 0.6 to 1.2 V, depending on the layer, so only the mean of many is a prediction. A state's shares are as the DFT code divides it among the atoms, and another division would give other shares.", "zero_of_the_shifts": "The blank only adds HfO₂ to HfO₂, which should shift nothing, yet its vacuum step lies 0.26 ± 0.05 V from that of the stack with no layer, for an unknown cause. So the zero of these shifts is unsure by about that much, and those from the blank were mostly more negative than the measured ones.", "threshold_shift_of_all_cells_V": {"mean": -1.091, "standard_error": 0.083, "cells": 128, "mean_from_the_stack_with_no_layer": -0.827}, "r2SCAN": {"vacuum_step_hafnia_less_silica_eV": -1.797, "slab_gap_eV": 3.013, "highest_filled_state_shares": {"O": 0.84, "Si": 0.01, "Hf": 0.0, "Ba": 0.02, "Lu": 0.13}, "lowest_empty_state_shares": {"O": 0.4, "Si": 0.0, "Hf": 0.6, "Ba": 0.0, "Lu": 0.0}, "threshold_shift_V": 0.304, "largest_force_left_eV_per_angstrom": 0.111, "dopants": {"Ba": {"effective_coordination_number": 5.32, "oxygen_bond_angstrom": 2.704, "share_of_its_oxygens_on_Si": 0.46, "share_of_its_oxygens_on_Hf": 0.5}, "Lu": {"effective_coordination_number": 5.21, "oxygen_bond_angstrom": 2.211, "share_of_its_oxygens_on_Si": 0.2, "share_of_its_oxygens_on_Hf": 0.7}}, "Si_O_Si_bridges": 45, "oxygens_on_one_Si": 7, "O_O_bonds": 0}, "HSE06_on_that_structure": {"vacuum_step_hafnia_less_silica_eV": -1.976, "slab_gap_eV": 4.12}, "structure_from_the_learned_potentials": {"cell_angstrom": [10.5, 10.5, 30.0], "elements": "O Si Si O O Si Si O O Si O O Si O O O O O Si O O O O O O O O O Si O O Si O O O Si Si O O O Si O O O Si O O Si O O Si Si Si O Si O O O O Si O O Si Si Si O Si Si O O O O Hf Hf O Hf Hf O O O Hf Hf O O O O O O O O O O Hf O O O Hf Hf Hf O O O O O O Hf O Hf O O O O O O O O O Hf Hf Hf O O O Hf O O O Hf O O Hf Hf Hf O O Hf O O Hf O O Hf O Hf O O Ba O Lu Ba O Ba O Ba Ba Ba Lu O O O O", "tags": "10001011111010010011000010101010111011110000100001011100011010100010011012111211221212221212222112122111222112121122222121111112121121222211112211111111111111111", "positions_angstrom": [[10.196, 0.17, 10.156], [2.773, 7.508, 6.366], [5.548, 6.995, 7.17], [3.584, 1.217, 8.111], [2.51, 1.884, 10.521], [3.217, 6.475, 8.877], [10.083, 5.459, 10.947], [0.742, 5.197, 14.371], [4.664, 0.301, 10.322], [6.084, 8.251, 13.093], [7.552, 2.562, 9.665], [2.497, 7.604, 7.966], [2.316, 1.906, 12.158], [8.548, 8.969, 6.208], [0.393, 4.509, 6.945], [10.47, 9.071, 12.324], [6.854, 7.806, 7.682], [10.115, 5.268, 9.308], [3.88, 1.558, 9.71], [5.252, 8.424, 10.305], [9.142, 8.653, 8.779], [6.147, 5.694, 6.409], [2.276, 0.732, 5.979], [8.913, 0.657, 7.746], [1.135, 0.803, 12.448], [10.33, 0.14, 5.601], [3.677, 1.629, 12.941], [8.212, 4.478, 7.652], [10.253, 0.092, 11.783], [4.796, 1.503, 5.829], [8.588, 5.961, 11.166], [2.027, 4.667, 6.899], [3.304, 6.604, 10.498], [9.023, 0.707, 12.565], [4.879, 2.751, 10.262], [0.05, 9.358, 9.199], [6.175, 3.541, 9.721], [6.21, 9.713, 12.258], [6.141, 8.529, 14.645], [2.724, 8.93, 11.438], [6.69, 4.342, 7.11], [7.545, 0.778, 5.485], [4.416, 7.71, 6.214], [2.776, 3.269, 6.489], [5.939, 9.879, 10.625], [5.593, 3.934, 8.252], [2.401, 5.958, 5.931], [9.656, 5.201, 7.761], [9.346, 6.672, 7.15], [6.833, 4.603, 13.067], [8.824, 0.057, 6.214], [0.33, 3.942, 13.43], [1.179, 8.027, 11.785], [0.844, 8.325, 10.097], [1.202, 10.078, 6.306], [2.55, 5.073, 8.387], [4.798, 6.534, 8.531], [0.704, 6.429, 11.55], [1.768, 3.311, 12.808], [6.364, 1.635, 6.242], [6.375, 4.881, 10.597], [6.475, 1.238, 7.824], [7.202, 5.594, 11.869], [3.366, 1.736, 6.596], [7.773, 1.135, 8.808], [0.888, 9.844, 7.897], [3.956, 7.938, 11.183], [8.456, 7.984, 7.474], [6.737, 3.186, 5.997], [10.107, 4.156, 11.947], [7.264, 10.451, 9.874], [1.851, 8.677, 5.713], [4.66, 4.046, 20.232], [4.52, 2.199, 24.089], [8.466, 9.367, 18.448], [7.978, 2.862, 20.494], [9.792, 0.437, 18.835], [2.769, 1.05, 24.513], [3.535, 3.744, 15.598], [3.093, 2.107, 20.191], [2.767, 10.116, 22.986], [6.272, 10.115, 22.984], [0.978, 6.316, 17.187], [4.519, 3.452, 22.507], [2.364, 7.426, 19.803], [6.272, 8.742, 24.454], [9.77, 8.741, 24.465], [8.03, 8.704, 22.502], [4.371, 9.209, 18.81], [2.767, 6.303, 24.514], [6.052, 9.975, 20.905], [4.52, 0.727, 22.698], [9.767, 4.861, 22.99], [8.019, 5.98, 22.694], [6.27, 1.05, 24.512], [1.375, 9.153, 15.871], [7.885, 9.212, 20.321], [4.519, 7.449, 24.086], [2.609, 9.339, 17.425], [1.011, 8.703, 22.502], [8.022, 3.454, 22.505], [9.815, 10.001, 20.844], [6.689, 7.593, 20.137], [4.558, 6.146, 19.552], [1.018, 0.731, 22.697], [2.766, 4.863, 22.992], [4.518, 5.977, 22.699], [1.384, 3.156, 20.325], [6.569, 4.751, 20.82], [6.271, 3.491, 24.46], [2.982, 9.836, 20.908], [8.021, 0.73, 22.694], [10.147, 2.102, 19.962], [9.085, 1.266, 17.131], [1.018, 3.452, 22.51], [2.765, 8.743, 24.454], [6.269, 6.302, 24.513], [8.021, 2.197, 24.088], [6.269, 4.864, 22.989], [8.118, 6.046, 19.966], [4.52, 8.702, 22.502], [8.072, 6.059, 18.082], [4.27, 3.785, 18.307], [4.573, 0.71, 20.108], [6.144, 2.248, 16.069], [0.997, 9.728, 18.74], [9.392, 4.573, 20.754], [8.021, 7.449, 24.085], [9.564, 7.49, 20.333], [9.765, 3.489, 24.464], [7.168, 1.738, 17.724], [4.225, 2.43, 16.786], [1.016, 7.45, 24.087], [5.87, 2.317, 20.567], [9.766, 6.298, 24.514], [9.77, 10.111, 22.988], [9.769, 1.046, 24.515], [1.017, 5.978, 22.698], [4.388, 7.985, 20.354], [7.671, 3.392, 18.589], [3.374, 7.563, 16.722], [0.809, 8.49, 20.414], [2.769, 3.492, 24.465], [1.018, 2.196, 24.092], [1.36, 4.005, 18.616], [2.77, 4.657, 20.889], [3.413, 9.826, 13.985], [7.904, 0.951, 19.65], [1.578, 7.036, 15.32], [10.219, 0.373, 14.893], [4.556, 7.646, 12.697], [3.952, 4.641, 13.377], [6.946, 7.112, 12.401], [6.266, 7.686, 17.138], [7.275, 2.198, 13.398], [9.915, 4.44, 16.886], [2.64, 5.747, 18.325], [3.204, 0.603, 16.66], [9.948, 2.924, 14.335], [1.815, 7.732, 13.34], [5.337, 1.114, 18.295]]}, "structure_after_r2SCAN": {"cell_angstrom": [10.5, 10.5, 30.0], "elements": "O Si Si O O Si Si O O Si O O Si O O O O O Si O O O O O O O O O Si O O Si O O O Si Si O O O Si O O O Si O O Si O O Si Si Si O Si O O O O Si O O Si Si Si O Si Si O O O O Hf Hf O Hf Hf O O O Hf Hf O O O O O O O O O O Hf O O O Hf Hf Hf O O O O O O Hf O Hf O O O O O O O O O Hf Hf Hf O O O Hf O O O Hf O O Hf Hf Hf O O Hf O O Hf O O Hf O Hf O O Ba O Lu Ba O Ba O Ba Ba Ba Lu O O O O", "tags": "10001011111010010011000010101010111011110000100001011100011010100010011012111211221212221212222112122111222112121122222121111112121121222211112211111111111111111", "positions_angstrom": [[10.203, 0.129, 10.181], [2.773, 7.508, 6.366], [5.548, 6.995, 7.17], [3.584, 1.217, 8.111], [2.461, 1.843, 10.478], [3.217, 6.475, 8.877], [9.988, 5.449, 10.908], [0.445, 5.157, 14.187], [4.709, 0.353, 10.309], [6.071, 8.306, 13.055], [7.509, 2.552, 9.69], [2.497, 7.604, 7.966], [2.232, 1.884, 12.109], [8.548, 8.969, 6.208], [0.393, 4.509, 6.945], [10.574, 8.964, 12.334], [6.854, 7.806, 7.682], [10.115, 5.268, 9.308], [3.857, 1.565, 9.703], [5.251, 8.45, 10.218], [9.142, 8.653, 8.779], [6.147, 5.694, 6.409], [2.276, 0.732, 5.979], [8.913, 0.657, 7.746], [1.086, 0.762, 12.433], [10.33, 0.14, 5.601], [3.584, 1.642, 12.913], [8.212, 4.478, 7.652], [10.248, -0.031, 11.8], [4.796, 1.503, 5.829], [8.515, 6.036, 11.091], [2.027, 4.667, 6.899], [3.295, 6.61, 10.493], [8.974, 0.501, 12.564], [4.803, 2.805, 10.256], [0.05, 9.358, 9.199], [6.138, 3.555, 9.737], [6.221, 9.729, 12.189], [5.975, 8.673, 14.59], [2.734, 8.967, 11.34], [6.69, 4.342, 7.11], [7.545, 0.778, 5.485], [4.416, 7.71, 6.214], [2.776, 3.269, 6.489], [5.952, 9.884, 10.569], [5.593, 3.934, 8.252], [2.401, 5.958, 5.931], [9.656, 5.201, 7.761], [9.346, 6.672, 7.15], [6.889, 4.626, 13.116], [8.824, 0.057, 6.214], [0.152, 3.865, 13.276], [1.227, 7.924, 11.694], [0.847, 8.272, 10.044], [1.202, 10.078, 6.306], [2.55, 5.073, 8.387], [4.798, 6.534, 8.531], [0.659, 6.351, 11.487], [1.613, 3.296, 12.666], [6.364, 1.635, 6.242], [6.326, 4.862, 10.67], [6.475, 1.238, 7.824], [7.2, 5.622, 11.912], [3.366, 1.736, 6.596], [7.773, 1.135, 8.808], [0.888, 9.844, 7.897], [3.964, 7.973, 11.116], [8.456, 7.984, 7.474], [6.737, 3.186, 5.997], [9.909, 4.091, 11.815], [7.294, 10.436, 9.847], [1.851, 8.677, 5.713], [4.318, 3.939, 19.87], [4.162, 2.087, 23.701], [8.13, 9.264, 18.072], [7.621, 2.736, 20.108], [9.446, 0.346, 18.508], [2.411, 0.939, 24.126], [3.248, 3.778, 15.302], [2.745, 2.012, 19.833], [2.409, 10.004, 22.598], [5.914, 10.003, 22.596], [0.638, 6.291, 16.975], [4.162, 3.34, 22.12], [2.047, 7.366, 19.468], [5.914, 8.63, 24.066], [9.412, 8.629, 24.078], [7.673, 8.592, 22.115], [4.071, 9.126, 18.459], [2.41, 6.191, 24.127], [5.689, 9.86, 20.527], [4.162, 0.615, 22.311], [9.409, 4.749, 22.602], [7.661, 5.868, 22.307], [5.913, 0.938, 24.124], [1.193, 9.0, 15.555], [7.532, 9.113, 19.934], [4.161, 7.338, 23.698], [2.309, 9.212, 17.173], [0.654, 8.592, 22.115], [7.664, 3.342, 22.118], [9.468, 9.893, 20.471], [6.34, 7.491, 19.762], [4.226, 6.048, 19.229], [0.661, 0.619, 22.309], [2.408, 4.751, 22.605], [4.16, 5.865, 22.312], [1.038, 3.044, 19.942], [6.225, 4.642, 20.452], [5.913, 3.38, 24.073], [2.644, 9.758, 20.528], [7.664, 0.618, 22.306], [9.78, 2.004, 19.632], [8.772, 1.204, 16.82], [0.66, 3.34, 22.122], [2.407, 8.631, 24.066], [5.912, 6.19, 24.125], [7.664, 2.085, 23.7], [5.912, 4.752, 22.602], [7.774, 5.941, 19.647], [4.163, 8.59, 22.115], [7.743, 5.924, 17.777], [3.94, 3.683, 17.96], [4.221, 0.611, 19.73], [5.806, 2.163, 15.696], [0.639, 9.628, 18.373], [9.057, 4.471, 20.393], [7.663, 7.338, 23.698], [9.2, 7.398, 19.985], [9.407, 3.377, 24.076], [6.815, 1.598, 17.329], [3.883, 2.37, 16.415], [0.658, 7.338, 23.699], [5.52, 2.206, 20.209], [9.408, 6.186, 24.127], [9.412, 10.0, 22.6], [9.411, 0.934, 24.127], [0.659, 5.866, 22.311], [4.077, 7.895, 20.007], [7.294, 3.248, 18.217], [3.099, 7.403, 16.492], [0.446, 8.371, 20.03], [2.411, 3.38, 24.077], [0.661, 2.085, 23.704], [1.029, 3.843, 18.221], [2.395, 4.568, 20.486], [3.322, 9.767, 13.872], [7.549, 0.825, 19.293], [1.372, 6.909, 15.098], [10.187, 0.382, 14.839], [4.598, 7.657, 12.593], [3.804, 4.714, 13.086], [7.004, 7.136, 12.519], [5.912, 7.476, 16.889], [7.205, 2.138, 13.187], [9.551, 4.393, 16.568], [2.309, 5.626, 18.037], [2.795, 0.541, 16.406], [9.785, 2.836, 14.163], [2.006, 7.493, 13.139], [4.985, 1.044, 17.926]]}, "run_times": ["melt and quench of 2 cells with the learned potential PET-MAD, 64 runs (161 atoms): 1,954 to 5,116 s each on 4 vCPUs (AMD EPYC, Intel Xeon).", "r²SCAN relaxation, 128 runs (161 atoms): 110 to 1,022 s each on 16 vCPUs (AMD EPYC, Intel Xeon).", "HSE06 single point, 4 runs (161 atoms): 421 to 685 s each on 16 vCPUs (AMD EPYC, Intel Xeon)."]}